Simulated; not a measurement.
{"formula": "Mo2Zn9Ga3", "space_group": "P-3m1", "property": "relaxed structure and formation energy", "method": {"name": "r²SCAN", "program": "dft", "known_error": "On alloys and other crystals with few anions or none in our tests, it missed measured formation enthalpies by 0.05 eV per atom and volumes by 1.5% on average. Its competing phases and elements may have used any of our builds. Put on one zero, their energies agreed within 0.13 meV per atom in nine of ten, but about one magnetic run in fifty ended in another state."}, "notes": ["A learned potential took the relaxation's first steps, and DFT finished it. No distortion of lower symmetry was looked for, except any that an order of spins or orbitals brings, so the crystal may be unstable against one.", "The hull is built from a list of measured and predicted phases of these elements, in the same method. Most of those were relaxed by a learned potential and then loosely by DFT, which in a few left the potential's cell as it was.", "In our tests the cohesive energies of 22 transition metals missed by 0.4 eV per atom on average, and a compound carries its elements' errors in proportion.", "The states at the Fermi level are averaged over about 0.1 eV.", "A label such as Zn1 counts that element's sites, in the structure's order.", "The formation energy is relative to bcc Mo, hcp Zn and α-Ga.", "Our list of phases has no other structure of this formula, so none was compared.", "The relaxed crystal is itself among the listed phases, one from the Materials Project."], "structure": {"cell": {"a": 5.421, "c": 8.686}, "sites": [["Mo", "2d", "1/3", "2/3", 0.2606], ["Zn", "3e", 0.5, 0, 0], ["Zn", "6i", 0.1598, 0.8402, 0.7586], ["Ga", "3f", 0.5, 0, 0.5]], "relaxed_in": "r²SCAN", "before_relaxation": {"source": "a calculated one from the Materials Project", "space_group": "P-3m1", "cell": {"a": 5.423, "c": 8.701}, "sites": [["Mo", "2d", "1/3", "2/3", 0.2605], ["Zn", "3e", 0.5, 0, 0], ["Zn", "6i", 0.16, 0.84, 0.7585], ["Ga", "3f", 0.5, 0, 0.5]]}}, "values": {"formation_energy_eV_per_atom": -0.121, "energy_above_hull_meV_per_atom": 0, "cohesive_energy_eV_per_atom": 2.48, "band_gap_eV": 0.0, "states_at_fermi_level_per_eV_per_atom": 0.24, "unenhanced_sommerfeld_coefficient_mJ_per_K2_per_mol_of_atoms": 0.57, "density_g_per_cm3": 7.43, "volume_Å3_per_atom": 15.79, "magnetic_order": "none", "dimensions_of_bonding": 3, "is_polar": false, "nearest_neighbours_Å": {"Mo–Ga": 2.6, "Zn–Zn": 2.6}, "neighbours": {"Mo": "3 Ga at 2.60 Å and 9 Zn (6 at 2.72 and 3 at 2.75 Å) [anticuboctahedron]", "Zn1": "8 Zn (4 at 2.64 and 4 at 2.71 Å) and 2 Mo at 2.75 Å", "Zn2": "6 Zn (2 at 2.60, 2 at 2.64 and 2 at 2.82 Å), 2 Mo at 2.72 Å and 2 Ga at 2.76 Å", "Ga": "2 Mo at 2.60 Å, 4 Ga at 2.71 Å and 4 Zn at 2.76 Å"}, "lowest_mixture_of_other_formulas": [{"formula": "MoZnGa2", "space_group": "I4/mmm", "share_of_atoms": 0.429, "formation_energy_eV_per_atom": -0.157, "structure_is_by_analogy": true}, {"formula": "Zn", "share_of_atoms": 0.429}, {"formula": "MoZn3", "space_group": "Pm-3m", "share_of_atoms": 0.143, "formation_energy_eV_per_atom": -0.078, "structure_is_from": "OQMD"}], "energy_above_that_mixture_meV_per_atom": -43}, "notes_on_the_results": {"notes": ["No lower state came from starting with parallel or opposed spins."]}, "run_times": {"relaxation_and_ground_state": ["The learned potential PET-MAD, first guess at the structure, which DFT may not use (14 atoms): 11 s on 4 vCPUs (Intel Xeon).", "r²SCAN single point, 8 runs (14 atoms): from 14 s (192 k-points, light settings) to 56 s (196 k-points, spin-polarised, light settings) on 4 vCPUs (AMD EPYC), summing to 3.9 min.", "r²SCAN single point, 4 runs (28 atoms, spin-polarised, light settings): from 13 s (98 k-points) to 23 s (96 k-points) on 16 vCPUs, summing to 72 s.", "r²SCAN relaxation (14 atoms, 240 k-points, 4 steps): 9 s on 16 vCPUs (AMD EPYC).", "r²SCAN single point with band energies (14 atoms, 243 k-points, bands at 141 k-points): 14 s on 16 vCPUs (AMD EPYC).", "Together these used 42 vCPU-minutes."]}}